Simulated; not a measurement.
{"property": "binding energies and charge levels of a defect pair", "host": "wurtzite AlN", "formula": "AlN", "space_group": "P6_3mc", "defect": "Ge on a site of Al next to Si on a site of Al", "symbol": "Ge_Al–Si_Al", "method": "The defects' values and the gaps are calculated by DFT, and not measured. The main ones are the hybrid HSE06's, with PBE0's and r²SCAN's beside them where those were obtained. The program is the DFT code, a plane-wave PAW code, at 420 eV, with one mean-value k-point in each supercell. In every functional the cell is held at r²SCAN's lattice, and the host's sites and the distances between them are r²SCAN's. At each charge r²SCAN relaxed many starts in the small cell (sites, bonds made or broken, spins and random moves), and the best of those in the main cell. HSE06 then relaxed the best few at the charges that might be stable, with further starts where a carrier might settle on one atom. PBE0, whose gap is wider, relaxed HSE06's lowest states again. Charged cells have Kumagai and Oba's correction (Phys. Rev. B 89, 195205), by our own code, with the static permittivity. Band edges are the perfect crystal's in the same functional, a hybrid's from a coarse mesh plus r²SCAN's change to a fine one, and they aren't shifted to the measured gap. As a check of the size, r²SCAN's lowest structures were relaxed again in the large cell. There is no spin–orbit coupling, dispersion term or vibrational energy. Each run's spin is collinear and fixed. Open shells with no net spin were tried only on dangling bonds in a covalent crystal, or where some moments had turned over by themselves. Holes on separate anions were mostly tried only with parallel spins, so their net spin is undecided.", "known_error": "Against 60 measured levels of pairs, most of them in Si and none a deep one in an oxide, this method's HSE06 missed by 0.09 eV on average and by at most 0.42, so close levels or spins may be in the wrong order, and 14 of the 60 came out metastable or at or beyond a band's edge. Against 18 measured binding energies HSE06 missed by 0.21 eV on average and by at most 0.74, nearly always binding too strongly. Other functionals' values weren't checked against measurements. Levels in wide-gap oxides and nitrides are probably less sure, since they move with the share of exact exchange. The large cell moved about 95% of r²SCAN's levels and bindings by 0.09 eV or less, though it tends to move a layered host's further. Searching 61 defects again, with three times the random moves, found a lower state in HSE06 for 5 of them, by 0.2 to 0.5 eV, and at 7 of 183 stable charges.", "definitions": "The two parts are nearest neighbours of their kinds of site, and an interstitial lies beside its partner or on an atom beside it. A binding energy is the separate parts' energy less the pair's, so it's positive where they attract. At a fixed charge the parts share it in the cheapest way that their counted states allow, which may leave a hole (h⁺) or an electron (e⁻) to the crystal. At a given Fermi level each has its own stable charge, and electrons come and go at that level. A neutral defect is the lowest of its neutral state and its charged ones with their carriers given to the crystal, at the band's edge or self-trapped. Each charge has the lowest sites, shape and spin that were found for it, so a level may join states on unlike sites. Levels are thermodynamic. Stable charges, structures and unlabelled values are HSE06's. A level at or just beyond an edge is of a localised state, and may lie inside the real gap, above all where HSE06's is too narrow. Another functional's values are for the same charges, from its own valence band, and may lie outside its own gap. They're left out where no such state was obtained in it, or its lowest isn't counted. A state isn't counted if a carrier has over 30% of its weight spread on the far half of the atoms, so shallow, hydrogen-like levels are missing, and such a donor or acceptor shows as charged across the gap. Nor is one in which the host breaks down at an extreme charge, by joining its anions with more holes than the parts bring or by further atoms leaving their sites, though most that have a milder charge's shape do count, as do most pairs with v_O at +2. Such states weren't searched in full. A state's energy is its cell's less the perfect cell's, with its electrons exchanged at the valence band's top and no reservoir for its atoms. Its nearest atoms are in Å from its middle. An atom's moment is the spin in its share of the cell, which can be a neighbour's dangling bond's. A small v is a vacancy.", "notes_with_values_in_HSE06_unless_they_name_another_method": [], "band_gap_eV": {"HSE06": 5.6, "PBE0": 6.32, "r2SCAN": 4.88}, "binding_energies": {"at_fixed_charge": [{"reaction": "Ge_Al(+1) + Si_Al(+1) → Ge_Al–Si_Al(+2)", "binding_eV": {"HSE06": -0.58, "PBE0": -0.58, "r2SCAN": -0.58, "r2SCAN_in_the_large_cell": -0.57}}, {"reaction": "Ge_Al(-1) + Si_Al(+1) → Ge_Al–Si_Al(0)", "binding_eV": {"HSE06": 0.8, "PBE0": 0.8, "r2SCAN": 0.79, "r2SCAN_in_the_large_cell": 0.78}}, {"reaction": "Ge_Al(-1) + Si_Al(-1) → Ge_Al–Si_Al(-2)", "binding_eV": {"HSE06": 1.13, "PBE0": 1.13, "r2SCAN": 1.09, "r2SCAN_in_the_large_cell": 1.1}}], "by_fermi_level_in_HSE06": [{"fermi_level": "the valence band's top", "reaction": "Ge_Al(+1) + Si_Al(+1) → Ge_Al–Si_Al(+2)", "binding_eV": {"HSE06": -0.58}}, {"fermi_level": "mid-gap", "reaction": "Ge_Al(+1) + Si_Al(+1) → Ge_Al–Si_Al(+2)", "binding_eV": {"HSE06": -0.58}}, {"fermi_level": "the conduction band's bottom", "reaction": "Ge_Al(-1) + Si_Al(-1) → Ge_Al–Si_Al(-2)", "binding_eV": {"HSE06": 1.13}}], "between_neutral_defects_in_HSE06": {"binding_eV": {"HSE06": 2.1}, "with_their_carriers_in_the_crystal": ["Si_Al(+1)"]}, "further_apart_in_r2SCAN": {"charge": 2, "about": "Some pairings beyond nearest neighbours, on the nearest pair's kinds of site, each relaxed once at its spin, with no search. A negative energy means that it's bound more strongly.", "pairings": [{"sites_apart_Å": 4.37, "energy_above_the_nearest_pair_eV": {"r2SCAN": -0.21}}, {"sites_apart_Å": 4.37, "energy_above_the_nearest_pair_eV": {"r2SCAN": -0.2}}, {"sites_apart_Å": 4.37, "energy_above_the_nearest_pair_eV": {"r2SCAN": -0.19}}]}}, "stable_charges_in_HSE06": [2, 0, -2], "charge_transition_levels": [{"transition": "(+2/0)", "above_valence_band_eV": {"HSE06": 4.08, "PBE0": 4.46, "r2SCAN": 3.47, "r2SCAN_in_the_large_cell": 3.48}, "below_conduction_band_in_HSE06_eV": 1.52}, {"transition": "(0/-2)", "above_valence_band_eV": {"HSE06": 5.37, "PBE0": 5.75, "r2SCAN": 4.8, "r2SCAN_in_the_large_cell": 4.79}, "below_conduction_band_in_HSE06_eV": 0.23}], "levels_of_metastable_charges_between": [{"transition": "(+2/+1)", "above_valence_band_eV": {"HSE06": 4.42, "r2SCAN": 3.73}, "below_conduction_band_in_HSE06_eV": 1.18}, {"transition": "(+1/0)", "above_valence_band_eV": {"HSE06": 3.74, "r2SCAN": 3.22}, "below_conduction_band_in_HSE06_eV": 1.85}, {"transition": "(0/-1)", "above_valence_band_eV": {"HSE06": 5.42, "r2SCAN": 4.8}, "below_conduction_band_in_HSE06_eV": 0.18}, {"transition": "(-1/-2)", "above_valence_band_eV": {"HSE06": 5.32, "r2SCAN": 4.81}, "below_conduction_band_in_HSE06_eV": 0.27}], "parts_alone": {"Ge_Al": {"stable_charges_in_HSE06": [1, -1], "charge_transition_levels": [{"transition": "(+1/-1)", "above_valence_band_eV": {"HSE06": 4.77, "PBE0": 5.15, "r2SCAN": 4.16, "r2SCAN_in_the_large_cell": 4.16}, "below_conduction_band_in_HSE06_eV": 0.83}], "levels_of_metastable_charges_between": [{"transition": "(+1/0)", "above_valence_band_eV": {"HSE06": 5.24, "PBE0": 5.63, "r2SCAN": 4.56, "r2SCAN_in_the_large_cell": 4.56}, "below_conduction_band_in_HSE06_eV": 0.36}, {"transition": "(0/-1)", "above_valence_band_eV": {"HSE06": 4.3, "PBE0": 4.67, "r2SCAN": 3.76, "r2SCAN_in_the_large_cell": 3.75}, "below_conduction_band_in_HSE06_eV": 1.3}]}, "Si_Al": {"stable_charges_in_HSE06": [1, -1], "charge_transition_levels": [{"transition": "(+1/-1)", "above_valence_band_eV": {"HSE06": 5.54, "PBE0": 5.92, "r2SCAN": 4.95, "r2SCAN_in_the_large_cell": 4.95}, "below_conduction_band_in_HSE06_eV": 0.06}], "levels_of_metastable_charges_between": [{"transition": "(0/-1)", "above_valence_band_eV": {"HSE06": 5.4, "PBE0": 5.77, "r2SCAN": 4.88, "r2SCAN_in_the_large_cell": 4.88}, "below_conduction_band_in_HSE06_eV": 0.2}]}}, "states": [{"method": "HSE06", "charge": 2, "stable_for_fermi_levels_eV": [0.0, 4.08], "net_spin_μB": 0, "structure": "One Si lies on a 4-fold site of Al, with 4 N at 1.76 to 1.82 Å. One Ge lies on a 4-fold site of Al, with 4 N at 1.86 to 1.91 Å. Those two atoms are 3.09 Å apart.", "energy_eV": {"HSE06": -3857.866}, "of_which_Kumagai_Oba_correction_eV": 0.95, "nearest_atoms": ["Si 0.00 -0.90 -1.25", "Ge 0.00 0.90 1.25", "N 1.45 -1.74 -1.78", "N -1.46 -1.74 -1.78", "N 0.00 0.78 -1.79", "N 0.00 -0.88 0.56", "N -1.53 1.77 0.66", "N 1.53 1.77 0.66", "N 0.00 0.88 3.12"]}, {"method": "HSE06", "charge": 1, "stable_for_fermi_levels_eV": null, "net_spin_μB": 1, "structure": "One Ge lies on a 4-fold site of Al, with 4 N at 1.93 to 2.24 Å. One Si lies on a 4-fold site of Al, with 4 N at 1.72 to 1.79 Å. Those two atoms are 3.22 Å apart. Its largest moments, in μB, are 0.32 on Ge, 0.23 on N and 0.15 on N.", "energy_eV": {"HSE06": -3853.449}, "of_which_Kumagai_Oba_correction_eV": 0.274}, {"method": "HSE06", "charge": 0, "stable_for_fermi_levels_eV": [4.08, 5.37], "net_spin_μB": 0, "structure": "One Ge lies on a 4-fold site of Al, with 3 N at 1.98 to 2.01 Å. One Si lies on a 4-fold site of Al, with 4 N at 1.70 to 1.79 Å. Those two atoms are 3.26 Å apart. Of the host's other atoms, these have drawn together: Al–N from 3.08 to 2.03 Å.", "energy_eV": {"HSE06": -3849.704}, "of_which_Kumagai_Oba_correction_eV": 0, "nearest_atoms": ["Ge 0.01 -0.96 -1.31", "Si -0.01 0.96 1.31", "N -0.01 -0.74 1.40", "N -0.01 1.12 3.08", "N -1.44 1.75 0.59", "N 1.43 1.75 0.59", "N 1.62 -1.81 -2.10", "N -1.61 -1.81 -2.09", "N -0.01 0.91 -2.04"], "next_state_found": {"method": "HSE06", "higher_by_eV": {"HSE06": 0.08}, "net_spin_μB": 0, "structure": "One Ge lies on a 4-fold site of Al, with 3 N at 2.00 Å. One Si lies on a 4-fold site of Al, with 4 N at 1.65 to 1.82 Å. Those two atoms are 3.30 Å apart."}}, {"method": "HSE06", "charge": -1, "stable_for_fermi_levels_eV": null, "net_spin_μB": 1, "structure": "One Ge lies 0.33 Å from a 4-fold site of Al, with 4 N at 2.03 to 2.62 Å. One Si lies on a 4-fold site of Al, with 4 N at 1.67 to 1.81 Å. Those two atoms are 3.47 Å apart. Of the host's other atoms, these have drawn together: N–Al from 3.08 to 2.00 Å. Its largest moments, in μB, are 0.43 on Ge.", "energy_eV": {"HSE06": -3844.284}, "of_which_Kumagai_Oba_correction_eV": 0.141}, {"method": "HSE06", "charge": -2, "stable_for_fermi_levels_eV": [5.37, 5.6], "net_spin_μB": 0, "structure": "One Ge lies 0.46 Å from a 4-fold site of Al, with 3 N at 2.09 to 2.52 Å and 2 Al at 2.68 Å. One Si lies on a 4-fold site of Al, with 4 N at 1.65 to 1.81 Å. Those two atoms are 3.62 Å apart. Of the host's other atoms, these have drawn together: N–Al from 3.08 to 1.97 Å.", "energy_eV": {"HSE06": -3838.959}, "of_which_Kumagai_Oba_correction_eV": 0.663, "nearest_atoms": ["Ge -0.97 0.57 1.42", "Si 0.97 -0.57 -1.42", "N 1.29 -0.76 0.18", "N 2.38 0.35 -2.03", "N 0.88 -2.25 -2.03", "N -0.53 0.30 -1.97", "N -2.33 -0.63 0.39", "N -0.63 2.34 0.38", "N -0.70 0.39 3.92"], "next_state_found": {"method": "HSE06", "higher_by_eV": {"HSE06": 0.11}, "net_spin_μB": 0, "structure": "One Ge lies 0.48 Å from a 4-fold site of Al, with 3 N at 2.07 to 2.53 Å and 1 Al at 2.60 Å. One Si lies on a 4-fold site of Al, with 4 N at 1.67 to 1.81 Å. Those two atoms are 3.58 Å apart. Of the host's other atoms, these have drawn together: Al–N from 3.08 to 1.98 Å."}}, {"method": "HSE06", "charge": -3, "stable_for_fermi_levels_eV": null, "net_spin_μB": 1, "structure": "One Si lies on a 4-fold site of Al, with 4 N at 1.65 to 1.81 Å. One Ge lies 0.57 Å from a 4-fold site of Al, with 3 N at 2.21 to 2.61 Å and 3 Al at 2.56 to 2.84 Å. Those two atoms are 3.69 Å apart. Of the host's other atoms, these have drawn together: N–Al from 3.08 to 1.96 Å. Its largest moments, in μB, are 0.38 on Ge, 0.10 on Al and 0.10 on N.", "energy_eV": {"HSE06": -3832.62}, "of_which_Kumagai_Oba_correction_eV": 1.562}, {"method": "HSE06", "charge": -4, "stable_for_fermi_levels_eV": null, "net_spin_μB": 0, "structure": "One Ge lies 0.62 Å from a 4-fold site of Al, with 2 N at 2.17 to 2.69 Å and 3 Al at 2.58 to 2.69 Å. One Si lies on a 4-fold site of Al, with 4 N at 1.63 to 1.80 Å. Those two atoms are 3.66 Å apart. Of the host's other atoms, these have drawn together: N–Al from 3.08 to 1.97 Å.", "energy_eV": {"HSE06": -3826.709}, "of_which_Kumagai_Oba_correction_eV": 2.614}], "search": {"charges_tried": [-4, -3, -2, -1, 0, 1, 2, 3, 4], "r2SCAN_relaxations_in_the_small_cell": 439, "r2SCAN_relaxations_in_the_main_cell": 63, "HSE06_relaxations": 22}, "host_crystal": {"lattice": "relaxed in r²SCAN", "primitive_cell_Å": ["3.1066 0.0000 0.0000", "-1.5533 2.6904 0.0000", "0.0000 0.0000 4.9785"], "atoms_Å": ["Al 0.0000 1.7936 0.0010", "Al 1.5533 0.8968 2.4902", "N 0.0000 1.7936 1.9008", "N 1.5533 0.8968 4.3900"], "static_permittivity_in_r2SCAN_xx_yy_zz": [7.7, 7.7, 9.1], "supercells": {"small": {"atoms": 72, "nearest_image_Å": 9.6}, "main": {"atoms": 160, "nearest_image_Å": 12.4, "matrix": [[-4, 0, 0], [1, -2, 2], [2, 5, 0]], "k_point": [0.188, 0.145, 0.25]}, "large": {"atoms": 320, "nearest_image_Å": 15.9}}}, "run_times": ["search of many r²SCAN relaxations, four at a time, in the small cell, 13 runs (72 atoms): 273 to 855 s each on 16 vCPUs (AMD EPYC).", "r²SCAN relaxation, in the main cell, 67 runs: 26 to 361 s each on 8 vCPUs (AMD EPYC, Intel Xeon).", "HSE06 band edges, in the primitive cell (4 atoms): 8 s on 32 vCPUs (AMD EPYC).", "r²SCAN band edges, in the primitive cell, 2 runs (4 atoms): 6 to 10 s each on 32 vCPUs (AMD EPYC).", "HSE06 relaxation, in the main cell, 23 runs: 5 to 12 s each on one H100.", "r²SCAN relaxation, in the large cell: 29 s on 32 vCPUs (AMD EPYC).", "r²SCAN relaxation, in the large cell, 3 runs: 4 to 6 s each on one H100.", "PBE0 relaxation, in the main cell, 4 runs: 4 to 5 s each on one H100.", "PBE0 band edges, in the primitive cell (4 atoms): 9 s on 32 vCPUs (AMD EPYC)."]}